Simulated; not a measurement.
{"formula": "LiAlGe", "space_group": "F-43m", "property": "orbital make-up of the electronic states", "method": {"name": "r²SCAN, with Löwdin's projections of the states", "program": "our DFT code", "known_error": "In our tests on 61 crystals, our DFT code and VASP agreed within 0.05 eV on a centre and 1 point on a share nine times in ten, but another choice of orbitals often changes a share by 10 to 60% of itself, and typically moves a centre by 0.1 eV, or by 0.3 for an early metal's d and 0.7 for a metal's p."}, "notes": ["Our DFT code projects the states on free atoms' orbitals, made orthogonal by Löwdin's method, and our own script averages over energy, so counts and shares are approximate.", "A shell's centre is the mean energy of the middle 80% of its filled states, over all its element's atoms, and its marks are the means around their 10% and 90% points. Its count includes its share of the bonds, so a formally empty shell has one too.", "Energies are from the valence-band top, and states are counted down to −17 eV. A shell may have gaps between its marks, so its centre is a mean and needn't be a level. Weight in a distant band can pull a mark far out, and the centre too.", "The shares of the highest filled and the lowest empty state are means over any states that are degenerate with them. Those within 0.3 eV can differ, since a flatter band nearby can outweigh that state.", "The rest of the states lies in shells that aren't named, such as most elements' outer s, or in no orbital, as between the atoms. Most metals' empty p shells aren't projected on, so their neighbours' counts and shares take in part of that weight."], "caution": "The crystal's structure or ground state is in some doubt; see the notes after the results.", "structure": {"cell": {"a": 5.968}, "sites": [["Li", "4a", 0, 0, 0], ["Al", "4b", 0.5, 0.5, 0.5], ["Ge", "4c", 0.25, 0.25, 0.25]], "relaxed_in": "r²SCAN", "starting_structure": "a measured one from the Crystallography Open Database"}, "values": {"filled_shells": {"Al 3p": {"electrons_per_atom": 2.0, "centre_eV": -4.11, "lower_mark_eV": -9.6, "upper_mark_eV": -1.5}, "Ge 4s": {"electrons_per_atom": 1.3, "centre_eV": -9.22, "lower_mark_eV": -10.4, "upper_mark_eV": -4.9}, "Ge 4p": {"electrons_per_atom": 3.5, "centre_eV": -3.04, "lower_mark_eV": -5.7, "upper_mark_eV": -1.1}}, "shares_within_0.3_eV_of_the_valence_band_top_percent": {"Ge 4p": 83, "Al 3p": 14, "the rest": 3}, "shares_within_0.3_eV_of_the_conduction_band_bottom_percent": {"Al 3p": 57, "Ge 4s": 26, "Ge 4p": 2, "the rest": 15}, "shares_of_the_highest_filled_state_percent": {"Ge 4p": 88, "Al 3p": 9, "the rest": 3}, "shares_of_the_lowest_empty_state_percent": {"Al 3p": 59, "Ge 4s": 28, "the rest": 13}}, "ground_state": {"method": "r²SCAN", "program": "our DFT code", "energy_above_hull_meV_per_atom": 0, "magnetic_order": "none"}, "notes_on_the_results": {"notes": ["The remaining notes are on the crystal's structure and ground state.", "Learned potentials relaxed some other structures of this formula and put them higher, and DFT didn't calculate them, so one may still be lower.", "In r²SCAN, a gap as narrow as this crystal's is often half the real one, or less."]}, "run_times": {"this_property": ["Our DFT code, r²SCAN single point with density of states (3 atoms, 9×9×9 k-mesh, 16×16×16 k-mesh for the density of states): 6 s on 4 vCPUs (AMD EPYC)."]}}